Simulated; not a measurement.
{"formula": "DyZn2", "space_group": "Imma", "property": "phonon spectrum", "method": {"name": "harmonic phonons by finite displacements in r²SCAN", "program": "Our DFT code for the forces and phonopy 4.13 for the interpolation, with our own scripts for the force constants and sums", "known_error": "In our tests on crystals that r²SCAN makes metals without moments, the entropy at 298 K was typically 2% from the measured one and at worst 13% too low (13 crystals), the highest optical frequency at Γ, without any longitudinal shift, typically 4% and at worst 14% (14), and the zone's boundary wasn't tested."}, "notes": ["The force constants are from frozen waves at 10 distinct wavevectors, on a superlattice that is at least 14 Å across.", "The electrons are smeared by 0.15 eV, which weakens any anomaly that comes from the Fermi surface.", "The sums over the modes are given whether or not the crystal survives to each temperature, and leave out anharmonicity, thermal expansion and the electrons' part.", "The sums also lack the part of the 4f electrons that are held in the core.", "The k-points can move a metal's low modes far: in our tests a denser mesh raised one by half in one metal, and made a large imaginary one real in another.", "An instability that the Fermi surface causes between the calculated wavevectors could be missed, as could a weak one to a uniform strain.", "The Debye temperature is that of a Debye spectrum with the same mean frequency, and can lie far from the usual one, which rests on the sound waves.", "The dispersion's lines are in the reciprocal axes of the conventional cell, and run from Γ up to the wave that doubles the primitive cell. A point with * is interpolated, which is least sure for the lowest branches, and can make a real mode imaginary.", "Wavevectors q are in the reciprocal axes of the conventional cell.", "Our tests of these vibrations against measurement had no crystal with a partly filled 4f shell in the core.", "The remaining notes are on the crystal's structure and ground state.", "Dy is calculated as trivalent, with its 4f electrons held in the core, so their moment and levels are left out. Its PAW file is pslibrary's, regenerated with an added f projector that was set by agreement with VASP."], "caution": "The crystal's structure or ground state is in some doubt; see the notes after the results.", "structure": {"cell": {"a": 4.422, "b": 7.06, "c": 7.497}, "sites": [["Dy", "4e", 0, 0.25, 0.0284], ["Zn", "8h", 0, 0.0433, 0.6659]], "relaxed_in": "r²SCAN", "starting_structure": "a calculated one from the Materials Project"}, "values": {"has_imaginary_modes": false, "highest_frequency_cm-1": 207, "optical_frequencies_at_gamma_cm-1": [50, 84, 85, 97, 113, 121, 124, 130, 130, 134, 159, 178, 196, 202, 204], "frequencies_at_zone_boundary_cm-1": {"q = (0, 1/2, 1/2)": [49, 56, 60, 75, 94, 95, 106, 106, 109, 118, 119, 129, 134, 144, 187, 190, 201, 203], "q = (1/2, 0, 1/2)": [58, 72, 73, 74, 84, 89, 104, 106, 107, 112, 120, 131, 154, 157, 178, 182, 199, 202], "q = (1/2, 1/2, 0)": [67, 67, 81, 81, 87, 87, 102, 102, 117, 117, 132, 132, 149, 149, 180, 180, 202, 202], "q = (0, 0, 1)": [71, 75, 82, 86, 86, 94, 98, 99, 103, 114, 114, 116, 123, 159, 173, 195, 201, 203]}, "dispersion_cm-1": {"(ζ, 0, 0)": {"ζ = 0": [0, 0, 0, 50, 84, 85, 97, 113, 121, 124, 130, 131, 134, 159, 178, 196, 202, 204], "ζ = 1/4*": [41, 46, 59, 72, 81, 92, 101, 113, 119, 129, 130, 133, 135, 159, 166, 196, 198, 207], "ζ = 1/2*": [62, 64, 64, 71, 87, 98, 103, 105, 115, 115, 128, 132, 147, 149, 177, 183, 201, 203], "ζ = 3/4*": [64, 68, 71, 77, 84, 94, 101, 101, 111, 116, 118, 127, 129, 163, 170, 195, 196, 202], "ζ = 1": [71, 75, 82, 86, 86, 94, 98, 99, 103, 114, 114, 116, 123, 159, 173, 195, 201, 203]}, "(0, ζ, 0)": {"ζ = 0": [0, 0, 0, 50, 84, 85, 97, 113, 121, 124, 130, 131, 134, 159, 178, 196, 202, 204], "ζ = 1/4*": [22, 22, 42, 58, 85, 89, 97, 112, 116, 122, 129, 130, 135, 159, 178, 196, 202, 204], "ζ = 1/2*": [44, 45, 72, 78, 85, 89, 99, 108, 109, 117, 126, 127, 132, 159, 177, 195, 202, 203], "ζ = 3/4*": [64, 65, 82, 82, 86, 94, 100, 104, 104, 109, 120, 124, 125, 159, 175, 195, 201, 203], "ζ = 1": [71, 75, 82, 86, 86, 94, 98, 99, 103, 114, 114, 116, 123, 159, 173, 195, 201, 203]}, "(0, 0, ζ)": {"ζ = 0": [0, 0, 0, 50, 84, 85, 97, 113, 121, 124, 130, 131, 134, 159, 178, 196, 202, 204], "ζ = 1/4*": [26, 28, 41, 48, 85, 88, 99, 111, 117, 124, 129, 129, 134, 154, 181, 194, 202, 203], "ζ = 1/2*": [50, 53, 53, 73, 85, 94, 101, 106, 107, 121, 126, 128, 136, 141, 188, 190, 202, 202], "ζ = 3/4*": [68, 70, 71, 84, 86, 92, 97, 102, 104, 116, 120, 125, 126, 147, 182, 193, 202, 203], "ζ = 1": [71, 75, 82, 86, 86, 94, 98, 99, 103, 114, 114, 116, 123, 159, 173, 195, 201, 203]}}, "density_of_states": {"bin_width_cm-1": 20, "percent_of_modes": [0, 1, 6, 15, 14, 18, 16, 7, 4, 10, 9]}, "mean_frequency_cm-1": 122, "mean_frequency_by_element_cm-1": {"Dy": 88, "Zn": 139}, "debye_temperature_of_the_mean_frequency_K": 233, "widest_gap_cm-1": 0, "zero_point_energy_meV_per_atom": 22.6, "vibrational_free_energy_meV_per_atom": {"50 K": 22, "100 K": 16, "200 K": -9, "298 K": -46, "600 K": -203, "1000 K": -470}, "vibrational_entropy_J_per_K_mol_atoms": {"50 K": 5.6, "100 K": 16.2, "200 K": 31.1, "298 K": 40.6, "600 K": 57.7, "1000 K": 70.4}, "isochoric_heat_capacity_J_per_K_mol_atoms": {"50 K": 10.9, "100 K": 19.2, "200 K": 23.2, "298 K": 24.1, "600 K": 24.7, "1000 K": 24.9}, "isochoric_specific_heat_at_298_K_J_per_g_K": 0.247, "mean_on_site_force_constant_N_per_m": {"Dy": 82, "Zn": 81}, "rms_displacement_along_one_axis_at_298_K_Å": {"Dy": 0.091, "Zn": 0.096}, "rms_displacement_along_one_axis_at_0_K_Å": {"Dy": 0.036, "Zn": 0.046}, "rms_displacement_by_axis_at_298_K_Å": {"Dy": {"a": 0.092, "b": 0.084, "c": 0.096}, "Zn": {"a": 0.085, "b": 0.113, "c": 0.087}}}, "ground_state": {"method": "r²SCAN", "program": "our DFT code", "energy_above_hull_meV_per_atom": 0, "magnetic_order_without_4f_moments": "none"}, "notes_on_the_results": {"notes": ["The zone's boundary is listed only where a wave doubles the cell. The softest mode there has 73% of its kinetic energy on Dy and 27% on Zn. Dy moves furthest.", "The spectrum has no gap wider than 6 cm⁻¹.", "The remaining notes are on the crystal's structure and ground state.", "Learned potentials relaxed some other structures of this formula and put them higher, and DFT didn't calculate them, so one may still be lower."]}, "run_times": {"this_property": ["Our DFT code, r²SCAN single point (6 atoms, 768 k-points): 33 s on 4 vCPUs (Intel Xeon).", "Our DFT code, r²SCAN single point, 50 runs: from 16 s (6 atoms, 768 k-points) to 4.0 min (36 atoms, 128 k-points) on 16 vCPUs, summing to 79 min.", "phonopy, phonon spectrum and thermal properties from given force constants (6 atoms): 1 s on 4 vCPUs (Intel Xeon).", "phonopy, phonon density of states from given force constants (6 atoms): 2 s on 4 vCPUs (Intel Xeon).", "phonopy, phonon dispersion from given force constants (6 atoms): 1 s on 4 vCPUs (Intel Xeon).", "Together these used 21 vCPU-hours."]}}